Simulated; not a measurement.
{"formula": "AgTe5", "space_group": "Cm", "property": "Bader charges", "method": {"name": "r²SCAN+rVV10, with Bader's analysis of the density", "program": "our DFT code", "known_error": "In our tests on over 100 crystals, our DFT code's and VASP's mean charges of an element differed by 0.01 e in the median, and by about 0.3 e at most, in perchlorates, where our DFT code's match a calculation with all the electrons."}, "notes": ["Sites are numbered by element in the order of the structure's list, and are given only where an element's atoms differ by 0.05 e or more.", "A Bader charge is not an oxidation state: in a salt it's usually smaller, and in an alloy it also counts how the atoms share the space.", "Our own script averages the atoms' charges, and gives any maximum of the density on a bond between two like atoms of a non-metal or metalloid to those atoms.", "Electrons between the atoms, as in an electride, count as an atom's unless the density has a maximum there.", "The values leave out spin–orbit coupling."], "values": {"mean_charges_e": {"Ag": 0.15, "Te": -0.03}, "charges_of_unlike_sites_e": {"Te1": -0.21, "Te2": -0.05, "Te3": 0.13, "Te4": 0.09, "Te5": -0.11}, "mean_basin_volumes_Å3": {"Ag": 26.3, "Te": 35.8}}, "structure": {"cell": {"a": 13.223, "b": 3.986, "c": 9.232, "beta": 122.49}, "sites": [["Ag", "2a", 0, 0, 0], ["Te", "2a", 0.1082, 0, 0.823], ["Te", "2a", 0.4109, 0, 0.111], ["Te", "2a", 0.435, 0, 0.5789], ["Te", "2a", 0.6157, 0, 0.4329], ["Te", "2a", 0.7676, 0, 0.3054]], "relaxed_in": "r²SCAN+rVV10", "starting_structure": "a calculated one from the Alexandria database"}, "ground_state": {"method": "r²SCAN+rVV10", "program": "our DFT code", "energy_above_hull_meV_per_atom": 114, "magnetic_order": "none"}, "notes_on_the_results": {"notes": ["The remaining notes are on the crystal's structure and ground state.", "Another structure of this formula, one from Alexandria in space group Cmcm, lies 90 meV per atom below the crystal."]}, "run_times": {"this_property": ["Our DFT code, r²SCAN+rVV10 single point with Bader charges (6 atoms, 450 k-points): 31 s on 16 vCPUs (Intel Xeon)."]}}